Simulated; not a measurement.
{"formula": "Hf3ZrRh4", "space_group": "R-3m", "property": "optical response and colour of a metal", "method": {"name": "r²SCAN", "program": "dft", "known_error": "In our tests on 21 metals, its reflectance near 633 nm missed the measured one by 4 percentage points in the median, but by 19 to 28 in copper, TiN and AuAl₂, and in an earlier test by 38 in VN."}, "notes": ["The spectrum is that of independent particles, without local fields or spin–orbit coupling. The free electrons' damping isn't calculated, but taken as 0.1 eV. The transitions between bands are smeared by 0.1 eV, and their lifetimes, which would smooth peaks and dips, are left out.", "A reflectance is a flat surface's at normal incidence, and the colour is that of its mirror reflection in daylight. They and ε are means over polarisations. The film is free-standing and has that mean ε, and the sunlight is AM1.5G. The sphere is far smaller than the wavelength, and a value for a range is a mean over photon energy. The dip is the lowest clear local minimum from 390 to 750 nm, and its place is only rough.", "The lowest plasmon is taken as the first energy at which ε₁ rises through zero with an ε₂ under 2, or under 5 if that zero is sharp. The strongest peak of energy loss can lie far higher. Over 8 eV ε₁ often grazes zero, so the plasmon can be many eV wide, and another zero could have counted. Its energy hasn't been tested against measurement."], "structure": {"cell": {"a": 4.55, "c": 23.348}, "sites": [["Hf", "3a", 0, 0, 0], ["Hf", "6c", 0, 0, 0.2485], ["Zr", "3b", 0, 0, 0.5], ["Rh", "6c", 0, 0, 0.1137], ["Rh", "6c", 0, 0, 0.3714]], "relaxed_in": "r²SCAN", "starting_structure": "a calculated one from the Alexandria database"}, "values": {"unscreened_plasma_energy_of_free_electrons_eV": 3.79, "polarisation_of_plasmon_and_onset": "none, as they are those of the mean ε", "lowest_plasmon_eV": 12.07, "interband_onset_eV": null, "reflectance_percent": {"450 nm": 33, "550 nm": 51, "633 nm": 60, "650 nm": 60}, "permittivity_at_633_nm": {"ε1": -7.0, "ε2": 15}, "dip_in_reflectance": {"wavelength_nm": 440, "reflectance_percent": 33}, "interband_ε2": {"0.5 eV": 140, "0.75 eV": 70, "1 eV": 38, "1.25 eV": 27, "1.5 eV": 19, "2 eV": 14, "3 eV": 8.7, "5 eV": 14}, "plasmonic_quality_−ε1/ε2_at_633_nm": 0.46, "colour_CIELAB": {"L*": 77, "a*": 3, "b*": 20, "C*": 20}, "sunlight_absorbed_by_an_opaque_piece_percent": 39, "daylight_through_a_10_nm_film_percent": 38, "width_of_hyperbolic_range_eV": 0.0, "absorption_of_a_small_sphere_in_water_um2_per_um3": {"400 to 700 nm": 20, "700 to 1350 nm": 5.1}, "mean_interband_ε2_from_800_to_2500_nm": 51}, "ground_state": {"method": "r²SCAN", "program": "dft", "energy_above_hull_meV_per_atom": 72, "magnetic_order": "none"}, "notes_on_the_results": {"notes": ["The mean ε₁ first rises through zero at 2.51 eV, but with an ε₂ of 8.1 that is too damped to count as a plasmon. The lowest zero that is sharp, or has little loss, is the plasmon at 12.07 eV.", "Up to 8 eV, the mean ε₂ of the transitions between bands has a local peak of 17 at 4.4 eV. It is already over 1 at 0.3 eV, the lowest energy that is looked at, so no onset is given. A clear window, in which it stays under 1 just above the plasmon, is looked for only where the plasmon lies under 5 eV.", "At 633 nm, depending on the polarisation, it reflects 61% across c and 57% along c, a contrast of 4 points.", "Between 0.5 and 5 eV, a small sphere of it in water absorbs with its most prominent peak at 2.45 eV, where its cross-section for each volume is 28 μm² per μm³ and ε is −0.77 + 8.0i. By 5 eV that cross-section has risen further, to 38. The sphere's plasmon needs ε₁ near −3.5 and a small ε₂.", "From 4.51 eV to 4.59 eV, ε₁ is negative for one polarisation and positive for another. But to count as hyperbolic it has to be larger in size than ε₂ in both, and no such range is 0.05 eV wide. Within that stretch it comes nearest at 4.53 eV, where ε is 0.34 + 17i across c and −0.34 + 16i along c."]}, "run_times": {"this_property": ["r²SCAN single point with independent-particle optics (8 atoms, 500 k-points, 162 bands, k·p interpolation between the k-points): 1.8 min on 4 vCPUs (AMD EPYC)."]}}